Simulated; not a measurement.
{"formula": "Mn2C", "space_group": "Pbcn", "property": "magnetic ground state among collinear orders", "method": {"name": "r²SCAN", "program": "dft", "known_error": "On metals of V to Ni other than oxides and halides in our tests, it told rightly whether a magnet has a net moment or is an antiferromagnet in 82 of 96, made strong magnets' net moments 14% too large on average, and gave moments to 13 of 22 that have no magnetic order. Its competing phases and elements may have used one too. Put on one zero, their energies agreed within 0.13 meV per atom in nine of ten, but about one magnetic run in fifty ended in another state."}, "notes": ["The moments are spins alone, and a site's is that within a sphere whose radius is about 0.4 of its atom's shortest bond.", "Moments that are too large can reverse the polarisation's sign, as they do in iron.", "In our tests r²SCAN made most magnetic metals' net moments too large, a few by over half. A weak moment can be several times too large, and even a large one may not be real."], "caution": "Some of these results are doubtful; see the notes after them.", "structure": {"cell": {"a": 4.498, "b": 5.619, "c": 4.98}, "sites": [["Mn", "8d", 0.2608, 0.121, 0.0841], ["C", "4c", 0, 0.3633, 0.25]], "relaxed_in": "r²SCAN", "starting_structure": "a calculated one from the Open Quantum Materials Database"}, "values": {"magnetic_order": "ferromagnetic", "kind_of_order_is_decided_in_this_method": true, "net_moment_μB_per_formula_unit": 5.34, "magnetisation_T": 1.98, "site_moments_μB": {"Mn": 2.56, "C": -0.27}, "spin_polarisation_at_fermi_level_percent": -27, "list_of_orders": [{"order": "parallel spins", "energy_meV_per_magnetic_atom": 0}, {"order": "spins opposed in all of the Mn–Mn pairs at 2.68 Å, none at 2.71 Å and 2/3 at 2.88 Å", "energy_meV_per_magnetic_atom": 45}, {"order": "spins opposed in all of the Mn–Mn pairs at 2.68 Å, all at 2.71 Å and all at 2.88 Å", "energy_meV_per_magnetic_atom": 80}, {"order": "spins opposed in half of the Mn–Mn pairs at 2.68 Å, half at 2.71 Å and 1/6 at 2.88 Å", "energy_meV_per_magnetic_atom": 82}]}, "ground_state": {"method": "r²SCAN", "program": "dft", "energy_above_hull_meV_per_atom": 25}, "notes_on_the_results": {"notes": ["By their coarse meshes of k-points, the list's energies can be several meV off.", "The polarisation is averaged over about 0.1 eV, and is negative since it favours the minority spin.", "The crystal lies 25 meV per atom above another structure of this formula, one built by analogy with a form of Fe₂C, in space group Pnnm.", "This is the lowest state found from 16 collinear starts. The list's distances and energies, per Mn, are from rougher runs with fewer k-points, on the structure relaxed from parallel spins. With the two compared states relaxed and with the full k-points, the best other state lies 10.0 meV per Mn higher. The list leaves out further states, from +84 up."]}}